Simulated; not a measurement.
{"formula": "Pd8GaAs2", "space_group": "Immm", "property": "Bader charges", "method": {"name": "r²SCAN, with Bader's analysis of the density", "program": "our DFT code", "known_error": "In our tests on over 100 crystals, our DFT code's and VASP's mean charges of an element differed by 0.01 e in the median, and by about 0.3 e at most, in perchlorates, where our DFT code's match a calculation with all the electrons."}, "notes": ["Sites are numbered by element in the order of the structure's list, and are given only where an element's atoms differ by 0.05 e or more.", "A Bader charge is not an oxidation state: in a salt it's usually smaller, and in an alloy it also counts how the atoms share the space.", "Our own script averages the atoms' charges, and gives any maximum of the density on a bond between two like atoms of a non-metal or metalloid to those atoms.", "Electrons between the atoms, as in an electride, count as an atom's unless the density has a maximum there."], "values": {"mean_charges_e": {"Pd": -0.13, "Ga": 0.71, "As": 0.15}, "charges_of_unlike_sites_e": {"Pd1": -0.1, "Pd2": -0.23, "Pd3": -0.09}, "mean_basin_volumes_Å3": {"Pd": 15.9, "Ga": 11.8, "As": 14.6}}, "structure": {"cell": {"a": 3.953, "b": 7.195, "c": 11.831}, "sites": [["Pd", "4g", 0, 0.3088, 0], ["Pd", "4i", 0, 0, 0.1329], ["Pd", "8l", 0, 0.2206, 0.3339], ["Ga", "2b", 0, 0.5, 0.5], ["As", "4j", 0.5, 0, 0.3204]], "relaxed_in": "r²SCAN", "starting_structure": "a calculated one from the Alexandria database"}, "ground_state": {"method": "r²SCAN", "program": "our DFT code", "energy_above_hull_meV_per_atom": 52, "magnetic_order": "none"}, "run_times": {"this_property": ["Our DFT code, r²SCAN single point with Bader charges (11 atoms, 540 k-points): 65 s on 4 vCPUs (Intel Xeon)."]}}